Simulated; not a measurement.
{"formula": "Y3CuZn2", "space_group": "Cmmm", "property": "Bader charges", "method": {"name": "r²SCAN, with Bader's analysis of the density", "program": "our DFT code", "known_error": "In our tests on over 100 crystals, our DFT code's and VASP's mean charges of an element differed by 0.01 e in the median, and by about 0.3 e at most, in perchlorates, where our DFT code's match a calculation with all the electrons."}, "notes": ["A Bader charge is not an oxidation state: in a salt it's usually smaller, and in an alloy it also counts how the atoms share the space.", "Our own script averages the atoms' charges, and gives any maximum of the density on a bond between two like atoms of a non-metal or metalloid to those atoms.", "Electrons between the atoms, as in an electride, count as an atom's unless the density has a maximum there."], "structure": {"cell": {"a": 5.006, "b": 14.984, "c": 3.52}, "sites": [["Y", "2a", 0, 0, 0], ["Y", "4i", 0, 0.3379, 0], ["Cu", "2c", 0.5, 0, 0.5], ["Zn", "4j", 0, 0.1712, 0.5]], "relaxed_in": "r²SCAN", "starting_structure": "a calculated one from the Alexandria database"}, "values": {"mean_charges_e": {"Y": 1.49, "Cu": -1.61, "Zn": -1.43}, "mean_basin_volumes_Å3": {"Y": 17.3, "Cu": 26.4, "Zn": 26.8}}, "ground_state": {"method": "r²SCAN", "program": "our DFT code", "energy_above_hull_meV_per_atom": 11, "magnetic_order": "none"}, "run_times": {"this_property": ["Our DFT code, r²SCAN single point with Bader charges (6 atoms, 640 k-points): 29 s on 4 vCPUs (AMD EPYC)."]}}